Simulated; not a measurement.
{"formula": "Li2Sr3", "space_group": "P4_2/mnm", "property": "surface energy and work function", "of": {"face": "(1 0 0)", "termination": "half a plane of Sr, with 2 Li at 1.12 Å beneath it as cut"}, "method": {"name": "r²SCAN on a slab", "program": "dft", "known_error": "In our r²SCAN tests, work functions were 0.2 eV too low on average and up to 0.7 (37 faces of 16 crystals), and five elements' mean surface energies within 21% of measurement; compounds' are untested."}, "notes": ["The surface stress is rough: in our test on one face of a metal, it went from 0.8 to 1.9 N/m with the mesh and the thickness.", "The cut leaves half of one plane on each side, and a face that ends in a whole plane can have very different values.", "The cut breaks 13.9 Li–Sr (3.69 to 4.00 Å), 12.7 Sr–Sr (4.15 to 4.53 Å) and 2.3 Li–Li (3.16 Å) bonds per nm², for the two new faces together.", "The slab is bare and stoichiometric. A learned potential (PET-OMat) chose its cut and starting positions, from which r²SCAN relaxed it. A reconstruction may have been missed, and no other thickness was tried."], "values": {"surface_energy_J_per_m2": 0.43, "work_function_eV": 2.65, "tensile_surface_stress_averaged_over_directions_N_per_m": 0.1, "outer_atoms_move_out_from_slab_middle_A": {"Sr": -0.2}}, "structure": {"cell": {"a": 9.83, "c": 8.804}, "sites": [["Li", "8j", 0.1137, 0.1137, 0.1818], ["Sr", "4d", 0, 0.5, 0.25], ["Sr", "4f", 0.3506, 0.3506, 0], ["Sr", "4g", 0.2105, 0.7895, 0]], "relaxed_in": "r²SCAN", "starting_structure": "a measured one from the Crystallography Open Database", "slab": {"atoms": 80, "thickness_A": 19.7, "surface_cell": {"a": 8.8, "b": 19.66, "gamma": 90.0}}}, "ground_state": {"method": "r²SCAN", "program": "dft", "energy_above_hull_meV_per_atom": 0, "magnetic_order": "none"}, "notes_on_the_results": {"notes": ["Another cut of this face gives 0.44 J/m²."]}, "run_times": {"this_property": ["The learned potential PET-OMat, first guess at the structure, which DFT may not use (20 atoms): 9 s on 4 vCPUs (Intel Xeon).", "The learned potential PET-OMat, screening and relaxations of candidate slabs, 3 runs (at most 112 atoms): from 45 s (1 face) to 3.4 min (14 faces) on 16 vCPUs, summing to 5.5 min.", "r²SCAN relaxation in a fixed cell, 7 runs (cell with vacuum): from 83 s (40 atoms, 16 k-points, 4 steps) to 4.2 min (80 atoms, 8 k-points, 4 steps) on 16 vCPUs (Intel Xeon), summing to 18 min.", "r²SCAN single point, 12 runs: from 34 s (20 atoms, 294 k-points) to 3.8 min (80 atoms, 18 k-points, cell with vacuum) on 16 vCPUs (Intel Xeon), summing to 21 min.", "Together these used 12 vCPU-hours.", "These runs were for 7 cuts of its faces together."]}}